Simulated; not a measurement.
{"formula": "MgScInSe3", "space_group": "Cmcm", "property": "relaxed structure and formation energy", "method": {"name": "r²SCAN+rVV10", "program": "dft", "known_error": "On layered crystals in our tests, it missed measured formation enthalpies by 0.08 eV per atom and volumes by 1.9% on average. Its competing phases and elements may have used any of our builds. Put on one zero, their energies agreed within 0.13 meV per atom in nine of ten, but about one magnetic run in fifty ended in another state."}, "notes": ["A learned potential took the relaxation's first steps, and DFT finished it. No distortion of lower symmetry was looked for, except any that an order of spins or orbitals brings, so the crystal may be unstable against one.", "The hull is built from a list of measured and predicted phases of these elements, in the same method. Most of those were relaxed by a learned potential and then loosely by DFT, which in a few left the potential's cell as it was.", "In our tests the cohesive energies of 22 transition metals missed by 0.4 eV per atom on average, and a compound carries its elements' errors in proportion.", "A label such as Se1 counts that element's sites, in the structure's order.", "The formation energy is relative to hcp Mg, hcp Sc (ferromagnetic in r²SCAN+rVV10, unlike the real metal; the moments lower that metal by about 40 meV per Sc atom), fcc In and trigonal Se.", "Our list of phases has no other structure of this formula, so none was compared.", "The gap in r²SCAN+rVV10 is typically 20 to 30% too narrow, by our tests."], "structure": {"cell": {"a": 3.976, "b": 14.07, "c": 10.721}, "sites": [["Mg", "4c", 0, 0.4353, 0.25], ["Sc", "4a", 0, 0, 0], ["In", "4c", 0, 0.7221, 0.25], ["Se", "4c", 0, 0.0531, 0.25], ["Se", "8f", 0, 0.369, 0.0343]], "relaxed_in": "r²SCAN+rVV10", "before_relaxation": {"source": "a calculated one from the Open Quantum Materials Database", "space_group": "Cmcm", "cell": {"a": 4.044, "b": 14.416, "c": 10.681}, "sites": [["Mg", "4c", 0, 0.458, 0.25], ["Sc", "4a", 0, 0, 0], ["In", "4c", 0, 0.744, 0.25], ["Se", "4c", 0, 0.0671, 0.25], ["Se", "8f", 0, 0.3734, 0.0434]]}}, "values": {"formation_energy_eV_per_atom": -1.304, "energy_above_hull_meV_per_atom": 120, "cohesive_energy_eV_per_atom": 4.1, "band_gap_eV": 1.49, "gap_is_direct": false, "least_direct_gap_eV": 1.86, "density_g_per_cm3": 4.66, "volume_Å3_per_atom": 24.99, "magnetic_order": "none", "dimensions_of_bonding": 2, "is_polar": false, "nearest_neighbours_Å": {"Mg–Se": 2.49, "Sc–Se": 2.74, "In–Se": 3.1}, "neighbours": {"Mg": "4 Se (2 at 2.49 and 2 at 2.59 Å), 4 Sc at 3.46 Å and 2 In at 3.60 Å", "Sc": "6 Se (4 at 2.74 and 2 at 2.78 Å) [ScSe₆ octahedron, angles 87 to 93°]", "In": "8 Se (2 at 3.10, 2 at 3.31 and 4 at 3.68 Å) and 2 Mg at 3.60 Å", "Se1": "2 Mg at 2.59 Å, 2 Sc at 2.78 Å and 2 In at 3.10 Å", "Se2": "1 Mg at 2.49 Å, 2 Sc at 2.74 Å and 3 In (1 at 3.31 and 2 at 3.68 Å)"}, "shortest_distances_of_other_pairs_Å": {"Mg–Mg": 3.98, "Sc–Sc": 3.98, "In–In": 3.98}, "lowest_mixture_of_other_formulas": [{"formula": "Sc2Se3", "space_group": "Fddd", "share_of_atoms": 0.417, "formation_energy_eV_per_atom": -1.976, "structure_is_from": "the Materials Project"}, {"formula": "MgSe", "space_group": "Fm-3m", "share_of_atoms": 0.333, "formation_energy_eV_per_atom": -1.473, "structure_is_from": "the Materials Project"}, {"formula": "InSe", "space_group": "R3m", "share_of_atoms": 0.167, "formation_energy_eV_per_atom": -0.654, "structure_is_from": "the Materials Project"}, {"formula": "In", "share_of_atoms": 0.083}], "energy_above_that_mixture_meV_per_atom": 120}, "notes_on_the_results": {"notes": ["Through its 4 Se, Mg shares edges with 4 Sc and 3 In, and corners with 2 Mg (Mg–Se–Mg 100°) and 4 In. Through its 6 Se, Sc shares edges with 4 Mg, 2 Sc and 6 In, and corners with 2 Sc (Sc–Se–Sc 149°) and 4 In. Through its 8 Se, In shares faces with 2 In, edges with 3 Mg, 6 Sc and 4 In, and corners with 4 Mg and 4 Sc.", "The strongest bonds, judged by their lengths, form layers, and the shortest contact between those is Mg–In at 3.60 Å.", "No moments survive from a start with parallel spins.", "The band gap is indirect, from a point near k = (0.07, 1, 0) to the zone-boundary point k = (0.5, 0.5, 0.5). The least direct gap lies at the zone-boundary point k = (0, 1, 0). Here k is in the reciprocal axes of the conventional cell."]}, "run_times": {"relaxation_and_ground_state": ["The learned potential PET-MAD, first guess at the structure, which DFT may not use (12 atoms): 15 s on 4 vCPUs (AMD EPYC).", "r²SCAN+rVV10 single point (12 atoms, 48 k-points, spin-polarised): 20 s on 4 vCPUs (AMD EPYC).", "r²SCAN+rVV10 relaxation, 2 runs (12 atoms): 10 s (144 k-points, 2 steps) and 16 s (48 k-points, 9 steps) on 16 vCPUs (AMD EPYC).", "r²SCAN+rVV10 single point with band energies, 2 runs (12 atoms, 48 k-points): 7 s (bands at 67 k-points) and 8 s (bands at 44 k-points) on 16 vCPUs (AMD EPYC).", "r²SCAN+rVV10 single point with band energies (12 atoms, 48 k-points, bands at 22 k-points): 17 s on 4 vCPUs (AMD EPYC).", "Together these used 14 vCPU-minutes."]}}